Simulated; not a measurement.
{"formula": "Tl2PbBe2F8", "space_group": "R-3m", "property": "lattice thermal conductivity", "of": {"temperature_K": 300}, "method": {"name": "harmonic phonons by finite displacements in r²SCAN+rVV10", "program": "Our DFT code for the forces and phonopy 4.13 for the interpolation, with our own scripts for the force constants and sums", "known_error": "In our tests of r²SCAN, 11 of 136 crystals with a measured structure had an imaginary mode, and in 7 crystals whose lowest mode was at 20i to 73i cm⁻¹, VASP's lay within 9 cm⁻¹ of it."}, "notes": ["Wavevectors q are in the reciprocal axes of the conventional cell.", "The vibrations are calculated without spin–orbit coupling, which can shift them with such heavy atoms.", "The remaining notes are on the crystal's structure and ground state.", "Without spin–orbit coupling, the gap in r²SCAN+rVV10 of a halide of Tl or Pb is typically about 10% too narrow.", "With spin–orbit coupling a gap in r²SCAN+rVV10 is usually too narrow, so it needn't be nearer the real one than the gap without."], "caution": "Some of these results are doubtful; see the notes after them.", "values": {"conductivity_W_per_m_K": null}, "structure": {"cell": {"a": 5.449, "c": 21.794}, "sites": [["Tl", "6c", 0, 0, 0.205], ["Pb", "3a", 0, 0, 0], ["Be", "6c", 0, 0, 0.3952], ["F", "6c", 0, 0, 0.3245], ["F", "18h", 0.1546, 0.8454, 0.5807]], "relaxed_in": "r²SCAN+rVV10", "starting_structure": "a calculated one, made by putting other elements into a structure from the Materials Project or the Crystallography Open Database and relaxing it with the learned potential PET-OMat"}, "ground_state": {"method": "r²SCAN+rVV10", "program": "our DFT code", "energy_above_hull_meV_per_atom": 0, "magnetic_order": "none"}, "notes_on_the_results": {"notes": ["No conductivity was calculated, since the Boltzmann equation needs every phonon to be real.", "There are imaginary modes at 4 of the 4 wavevectors that were calculated. The lowest calculated mode is 46i cm⁻¹ at q = (0, 0, 3/2). It has 54% of its kinetic energy on F and 46% on Pb, and moves the atoms mostly perpendicular to c. F moves furthest. So the crystal would distort at 0 K, unless zero-point motion prevents it. Heat can make such a structure stable, which harmonic phonons can't show."]}, "run_times": {"this_property": ["Our DFT code, r²SCAN+rVV10 single point (13 atoms, 128 k-points): 19 s on 4 vCPUs (Intel Xeon).", "Our DFT code, r²SCAN+rVV10 single point, 44 runs: from 5 s (13 atoms, 128 k-points) to 33 s (26 atoms, 64 k-points) on 16 vCPUs, summing to 11 min.", "Our DFT code, r²SCAN DFPT permittivity and Born charges with their ground state (13 atoms, 108 k-points, further k-points of its own for the field's response): 14 s on 16 vCPUs (Intel Xeon).", "phonopy, phonon spectrum and thermal properties from given force constants (13 atoms): 7 s on 4 vCPUs (Intel Xeon).", "phonopy, phonon density of states from given force constants (13 atoms): 3 s on 4 vCPUs (AMD EPYC).", "Together these used 3.1 vCPU-hours."]}}